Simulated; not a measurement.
{"formula": "HfZnIn", "space_group": "P-6m2", "property": "relaxed structure and formation energy", "method": {"name": "r²SCAN", "program": "dft", "known_error": "On alloys and other crystals with few anions or none in our tests, it missed measured formation enthalpies by 0.05 eV per atom and volumes by 1.5% on average. Its competing phases and elements may have used any of our builds. Put on one zero, their energies agreed within 0.13 meV per atom in nine of ten, but about one magnetic run in fifty ended in another state."}, "notes": ["A learned potential took the relaxation's first steps, and DFT finished it. No distortion of lower symmetry was looked for, except any that an order of spins or orbitals brings, so the crystal may be unstable against one.", "The values with spin–orbit coupling rest on a further run, with no atom moved. All the others leave it out.", "The hull is built from a list of measured and predicted phases of these elements, in the same method. Most of those were relaxed by a learned potential and then loosely by DFT, which in a few left the potential's cell as it was.", "In our tests the cohesive energies of 22 transition metals missed by 0.4 eV per atom on average, and a compound carries its elements' errors in proportion.", "The states at the Fermi level are averaged over about 0.1 eV.", "The formation energy is relative to hcp Hf, hcp Zn and tetragonal In."], "structure": {"cell": {"a": 4.543, "c": 3.193}, "sites": [["Hf", "1a", 0, 0, 0], ["Zn", "1d", "1/3", "2/3", 0.5], ["In", "1f", "2/3", "1/3", 0.5]], "relaxed_in": "r²SCAN", "before_relaxation": {"source": "a calculated one from the Alexandria database", "space_group": "P-6m2", "cell": {"a": 4.578, "c": 3.221}, "sites": [["Hf", "1a", 0, 0, 0], ["Zn", "1d", "1/3", "2/3", 0.5], ["In", "1f", "2/3", "1/3", 0.5]]}}, "values": {"formation_energy_eV_per_atom": -0.2, "energy_above_hull_meV_per_atom": 70, "cohesive_energy_eV_per_atom": 3.61, "band_gap_eV": 0.0, "states_at_fermi_level_per_eV_per_atom": 0.32, "unenhanced_sommerfeld_coefficient_mJ_per_K2_per_mol_of_atoms": 0.74, "density_g_per_cm3": 10.43, "volume_Å3_per_atom": 19.03, "magnetic_order": "none", "formation_energy_with_spin_orbit_eV_per_atom": -0.202, "band_gap_with_spin_orbit_eV": 0.0, "states_at_fermi_level_with_spin_orbit_per_eV_per_atom": 0.32, "dimensions_of_bonding": 3, "is_polar": false, "nearest_neighbours_Å": {"Zn–In": 2.62, "Hf–Zn": 3.07}, "neighbours": {"Hf": "6 Zn at 3.07 Å, 6 In at 3.07 Å and 2 Hf at 3.19 Å", "Zn": "3 In at 2.62 Å, 6 Hf at 3.07 Å and 2 Zn at 3.19 Å", "In": "3 Zn at 2.62 Å, 6 Hf at 3.07 Å and 2 In at 3.19 Å"}, "lowest_mixture_of_other_formulas": [{"formula": "HfZn2", "space_group": "Fd-3m", "share_of_atoms": 0.5, "formation_energy_eV_per_atom": -0.288, "structure_is_from": "the Materials Project"}, {"formula": "Hf2In5", "space_group": "P4/mbm", "share_of_atoms": 0.389, "formation_energy_eV_per_atom": -0.251, "structure_is_from": "the Materials Project"}, {"formula": "HfIn", "space_group": "P4/mmm", "share_of_atoms": 0.111, "formation_energy_eV_per_atom": -0.257, "structure_is_by_analogy": true}], "energy_above_that_mixture_meV_per_atom": 70}, "notes_on_the_results": {"notes": ["Another structure of this formula, one built by analogy with a form of HfZnAl, in space group Imma, lies 32 meV per atom above the crystal.", "No lower state came from starting with parallel spins."]}, "run_times": {"relaxation_and_ground_state": ["The learned potential PET-MAD, first guess at the structure, which DFT may not use (3 atoms): 11 s on 4 vCPUs (Intel Xeon).", "r²SCAN single point, 4 runs (3 atoms): from 8 s (704 k-points, spin-polarised, light settings) to 10 s (175 k-points, spin-polarised) on 4 vCPUs (Intel Xeon), summing to 35 s.", "r²SCAN relaxation (3 atoms, 768 k-points, 5 steps): 10 s on 4 vCPUs (Intel Xeon).", "r²SCAN relaxation (3 atoms, 4,725 k-points, 4 steps): 6 s on 16 vCPUs (AMD EPYC).", "r²SCAN single point with band energies (3 atoms, 972 k-points, bands at 317 k-points): 11 s on 4 vCPUs (Intel Xeon).", "r²SCAN single point with density of states (3 atoms, 3,042 k-points): 25 s on 4 vCPUs (Intel Xeon).", "r²SCAN+SOC single point with density of states (3 atoms, 3,042 k-points): 9 s on 16 vCPUs (AMD EPYC).", "Together these used 10 vCPU-minutes."]}}